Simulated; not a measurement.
{"formula": "AgFeMo2O8", "space_group": "C2/c", "property": "relaxed structure and formation energy", "method": {"name": "r²SCAN+U (U = 2.5 eV on Fe and 2.7 eV on Mo)", "program": "dft", "known_error": "On oxides and halides with a U in our tests, it missed measured formation enthalpies by 0.03 eV per atom and volumes by 1% on average. Its competing phases and elements may have used any of our builds. Put on one zero, their energies agreed within 0.13 meV per atom in nine of ten, but about one magnetic run in fifty ended in another state."}, "notes": ["The hull is built from a list of measured and predicted phases of these elements, in the same method. Most of those were relaxed by a learned potential and then loosely by DFT, which in a few left the potential's cell as it was.", "The energies of the metals with a U, and of O₂, F₂ and Cl₂, each have a shift that is fitted to measured formation enthalpies.", "A label such as O1 counts that element's sites, in the structure's order.", "Through its 6 O, Ag shares edges with 2 Fe, and corners with 6 Mo. Through its 6 O, Fe shares edges with 2 Ag, and corners with 6 Mo. Through its 4 O, Mo shares corners with 3 Ag and 3 Fe.", "The formation energy is relative to fcc Ag, Fe's fitted energy, Mo's fitted energy and O₂'s fitted energy.", "Its gap is called direct or indirect in the zone of the magnetic cell, which is 4 times as large as the crystal's primitive cell and folds its bands.", "In our tests on oxides, the gap in r²SCAN with a U missed measured ones by 0.5 eV on average, and was about as often too wide as too narrow.", "r²SCAN+U can choose the wrong magnetic order, or give one to a crystal that really has none."], "values": {"formation_energy_eV_per_atom": -1.673, "energy_above_hull_meV_per_atom": 8, "band_gap_eV": 1.84, "gap_is_direct": true, "least_direct_gap_eV": 1.84, "density_g_per_cm3": 4.51, "volume_Å3_per_atom": 14.84, "magnetic_order": "antiferromagnetic", "kind_of_order_is_decided_in_this_method": true, "net_moment_μB_per_formula_unit": 0.0, "dimensions_of_bonding": 3, "is_polar": false, "nearest_neighbours_Å": {"Mo–O": 1.73, "Fe–O": 1.98, "Ag–O": 2.35}, "neighbours": {"Ag": "6 O (2 at 2.35, 2 at 2.41 and 2 at 2.82 Å) [4 more O at 3.36 to 3.38 Å]", "Fe": "6 O (2 at 1.98, 2 at 2.01 and 2 at 2.02 Å) [FeO₆ octahedron]", "Mo": "4 O at 1.73 to 1.81 Å [MoO₄ tetrahedron]", "O1": "1 Mo at 1.81 Å, 1 Fe at 2.02 Å (Mo–O–Fe 125°) and 1 Ag at 2.35 Å", "O2": "1 Mo at 1.76 Å and 1 Fe at 2.01 Å (Mo–O–Fe 155°)", "O3": "1 Mo at 1.79 Å, 1 Fe at 1.98 Å (Mo–O–Fe 145°) and 1 Ag at 2.82 Å", "O4": "1 Mo at 1.73 Å and 1 Ag at 2.41 Å (Mo–O–Ag 114°)"}, "shortest_distances_of_other_pairs_Å": {"Fe–Mo": 3.39, "Ag–Fe": 3.46, "Ag–Mo": 3.48}, "lowest_mixture_of_other_formulas": [{"formula": "Fe2Mo3O12", "space_group": "Pbcn", "share_of_atoms": 0.472, "formation_energy_eV_per_atom": -1.854, "structure_is_from": "the Materials Project"}, {"formula": "Ag2Mo2O7", "space_group": "P2_1/c", "share_of_atoms": 0.458, "formation_energy_eV_per_atom": -1.485, "structure_is_from": "the Materials Project"}, {"formula": "Fe2O3", "space_group": "R-3c", "share_of_atoms": 0.069, "formation_energy_eV_per_atom": -1.703, "structure_is_from": "the Materials Project"}], "energy_above_that_mixture_meV_per_atom": 1}, "structure": {"cell": {"a": 9.909, "b": 5.229, "c": 13.75, "beta": 90.06}, "sites": [["Ag", "4e", 0, 0.0773, 0.25], ["Fe", "4a", 0, 0, 0], ["Mo", "8f", 0.1757, 0.4627, 0.8825], ["O", "8f", 0.0723, 0.1779, 0.8807], ["O", "8f", 0.1034, 0.3168, 0.4642], ["O", "8f", 0.156, 0.1125, 0.0792], ["O", "8f", 0.1745, 0.3938, 0.2693]], "relaxed_in": "r²SCAN+U (U = 2.5 eV on Fe and 2.7 eV on Mo)", "before_relaxation": {"source": "a guess, made by putting other elements into another crystal's structure, and relaxing or resizing it with learned potentials", "space_group": "C2/c", "cell": {"a": 9.716, "b": 5.217, "c": 13.827, "beta": 90.83}, "sites": [["Ag", "4e", 0, 0.0729, 0.25], ["Fe", "4a", 0, 0, 0], ["Mo", "8f", 0.1729, 0.4586, 0.8919], ["O", "8f", 0.0698, 0.1687, 0.886], ["O", "8f", 0.1049, 0.3163, 0.4734], ["O", "8f", 0.1538, 0.1316, 0.0744], ["O", "8f", 0.1701, 0.396, 0.2799]]}}, "notes_on_the_results": {"notes": ["DFT reaches this structure both by itself and after a learned potential has taken the relaxation's first steps. No distortion of lower symmetry was looked for, except any that an order of spins or orbitals brings, so the crystal may be unstable against one.", "The crystal lies 8 meV per atom above another structure of this formula, one from the Materials Project in space group P2/c. That structure has a formation energy of −1.682 eV per atom and 11.9 Å³ per atom, and is listed with 24 atoms in its primitive cell. On its own mesh of k-points, that structure's gap is 1.6 eV in r²SCAN+U (a full calculation may find another magnetic order, and a gap that differs by about 1 eV).", "Occupations of the d shells' natural orbitals, out of 1 for each spin, with U = 2.5 eV on Fe and 2.7 eV on Mo: Fe, majority 0.99 × 4, 0.98 and minority 0.24, 0.23, 0.09 × 2, 0.08; Mo, majority 0.41, 0.40 × 2, 0.39, 0.38 and minority 0.41, 0.40 × 2, 0.38, 0.37."]}, "run_times": {"relaxation_and_ground_state": ["The learned potential PET-OMat, first guess at the structure, which DFT may not use (24 atoms): 17 s on 4 vCPUs (AMD EPYC).", "r²SCAN+U single point, 18 runs (spin-polarised): from 8 s (24 atoms, 36 k-points, light settings) to 2.0 min (96 atoms, 32 k-points) on 16 vCPUs (AMD EPYC), summing to 8.0 min.", "r²SCAN+U single point, 3 runs (24 atoms, 30 k-points): from 17 s (light settings) to 36 s (spin-polarised) on 4 vCPUs (AMD EPYC), summing to 76 s.", "r²SCAN+U relaxation, 2 runs (24 atoms, spin-polarised): 18 s (16 k-points, 6 steps) and 28 s (30 k-points, 8 steps) on 16 vCPUs (AMD EPYC).", "r²SCAN+U single point with band energies, 2 runs (96 atoms, 32 k-points, spin-polarised): 2.6 min (bands at 13 k-points) and 3.4 min (bands at 34 k-points) on 16 vCPUs (AMD EPYC).", "Together these used 4.0 vCPU-hours."]}}